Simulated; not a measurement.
{"material": "amorphous Tm₂O₃ on GaN", "family": "amorphous insulators on GaN and silicon carbide", "design": {"channel": "GaN", "host": "Tm", "guest": null, "share": 0.5, "nitrogen": 0}, "what": "one cell of amorphous Tm₂O₃", "formula": "Tm40O60", "method": "Quenched from the melt with the learned potential PET-MAD, which also gave the vibrations, and relaxed with its cell in r²SCAN (our DFT code). The gap with vibrations is from one snapshot, so its difference from the gap at rest is noisy. A gap is at Γ. It passes over one filled level for every 20 anions, and up to as many empty ones that are spread over fewer than ten atoms. The optical permittivity is from r²SCAN in VASP.", "check_against_measurements": {"summary": "Barriers for holes were compared with 18 photoemission values from three groups, mostly of simple oxides on GaN. A change of insulator within one group's values was 0.63 eV off, against 1.03 eV for predicting no change, but among the metal oxides alone it was hardly better than predicting no change. Barriers for electrons failed the same check (1.6 eV off, no better than no change), and oxynitrides, the interface's own dipole and the other properties are unchecked.", "properties": {"barrier for holes": {"bar": "missed, with an error in a change of 0.63 eV, where 0.5 was allowed and predicting no change gives 1.03", "least_change_taken_as_resolved": "0.65 eV"}}, "failed": {"barrier for electrons": "an error in a change of 1.63 eV, against a bar of 0.50 and 1.60 for predicting no change"}}, "known_limit": "Against 12 measured cases on GaN and SiC, ten of this method's conduction edges were within about 0.8 eV, as often high as low. MgO's was about 3 eV too low, and that of an oxide of Al and Ti 1.5 eV too high. So a change in the barrier for electrons between insulators was no better than predicting none. Where our DFT code holds a lanthanide's 4f shell in the core, it uses pslibrary's PAW files with an added f projector. That projector was set by agreement with VASP, so a repeat in VASP isn't wholly independent.", "caveats": ["The learned potential treated Tm as Lu. DFT has Tm with its 4f shell in the core, so the edges leave out any 4f levels.", "By our own rule, a cell is partly crystallised if its cations' strongest Bragg peak is over half a perfect crystal's. Glassy ones have 0.15 to 0.4 of it, and some lie between.", "The hybrid's gaps of these glasses can miss those of real films by about 2 eV either way. Silica's is 9.9 eV against a measured 8.9 (Afanas'ev and Stesmans, 2000), and MgO's barriers on GaN are 2.3 eV for holes and 0.1 for electrons, against a measured 1.2 and 2.8 (Supardan and colleagues, 2019)."], "quench_ps": 14.4, "partly_crystallised": false, "density_g_cm3": 8.964, "optical_permittivity_zz": 3.775, "gap_ev": {"r2scan": 4.085, "hse06": 5.08, "dielectric_dependent_pbe0": 5.948, "dielectric_dependent_pbe0_with_vibrations": 5.763}, "cations": {"Tm": {"anions_around": 6.075, "median_bond_angstrom": 2.232}}, "largest_force_left_ev_angstrom": 0.012, "structure_from_learned_potential": {"lattice_angstrom": [[11.207, 0.0, 0.0], [0.0, 11.207, 0.0], [0.0, 0.0, 11.207]], "sites_fractional": [["Tm", 0.122, 0.3558, 0.3972], ["Tm", 0.9175, 0.8208, 0.9388], ["O", 0.4406, 0.1801, 0.6221], ["Tm", 0.0274, 0.7933, 0.6644], ["Tm", 0.7493, 0.0126, 0.7651], ["O", 0.7247, 0.1898, 0.4363], ["Tm", 0.3017, 0.0486, 0.6603], ["Tm", 0.0165, 0.6704, 0.2173], ["O", 0.9375, 0.4731, 0.8257], ["O", 0.2295, 0.4502, 0.5268], ["Tm", 0.4884, 0.8219, 0.4415], ["O", 0.3564, 0.6382, 0.2664], ["Tm", 0.0731, 0.9283, 0.4281], ["Tm", 0.275, 0.8255, 0.193], ["O", 0.6384, 0.9381, 0.374], ["O", 0.7032, 0.4064, 0.7193], ["O", 0.387, 0.6948, 0.8025], ["Tm", 0.3202, 0.5652, 0.6831], ["O", 0.5063, 0.4419, 0.4126], ["O", 0.1703, 0.1597, 0.0061], ["Tm", 0.6562, 0.3362, 0.3281], ["Tm", 0.9889, 0.3601, 0.1392], ["Tm", 0.7688, 0.8501, 0.2509], ["O", 0.6106, 0.4634, 0.1866], ["O", 0.4351, 0.9363, 0.5769], ["O", 0.1468, 0.409, 0.0394], ["O", 0.7303, 0.433, 0.4798], ["O", 0.9172, 0.2441, 0.0059], ["Tm", 0.2616, 0.322, 0.9111], ["O", 0.402, 0.8465, 0.0388], ["Tm", 0.236, 0.6238, 0.4273], ["O", 0.4652, 0.1648, 0.3802], ["Tm", 0.2769, 0.1519, 0.2882], ["O", 0.1351, 0.9572, 0.6067], ["Tm", 0.5377, 0.5966, 0.2968], ["Tm", 0.0605, 0.1674, 0.6044], ["Tm", 0.0469, 0.014, 0.1264], ["Tm", 0.8121, 0.3282, 0.8676], ["O", 0.6114, 0.9235, 0.8601], ["Tm", 0.7616, 0.1099, 0.0617], ["O", 0.4169, 0.2111, 0.8912], ["O", 0.6368, 0.6749, 0.6965], ["Tm", 0.5931, 0.5261, 0.5686], ["Tm", 0.029, 0.1393, 0.8834], ["Tm", 0.5395, 0.2688, 0.7556], ["Tm", 0.5615, 0.3368, 0.0417], ["O", 0.2905, 0.3441, 0.2994], ["O", 0.6624, 0.9531, 0.1151], ["O", 0.0644, 0.2264, 0.2601], ["O", 0.3897, 0.4171, 0.0253], ["O", 0.9587, 0.8356, 0.1284], ["O", 0.4049, 0.905, 0.3005], ["O", 0.1937, 0.6602, 0.0694], ["O", 0.631, 0.6852, 0.445], ["O", 0.8391, 0.3421, 0.2529], ["O", 0.8915, 0.6359, 0.6584], ["O", 0.1806, 0.9213, 0.0276], ["Tm", 0.7946, 0.2953, 0.5847], ["Tm", 0.2762, 0.489, 0.1605], ["O", 0.6716, 0.2077, 0.9168], ["O", 0.3865, 0.1077, 0.1426], ["Tm", 0.5045, 0.8333, 0.73], ["O", 0.3972, 0.6655, 0.5272], ["O", 0.9309, 0.8238, 0.4897], ["O", 0.3369, 0.9398, 0.81], ["O", 0.1099, 0.5125, 0.2914], ["Tm", 0.7644, 0.5848, 0.8039], ["Tm", 0.5339, 0.0453, 0.24], ["O", 0.8385, 0.6719, 0.2659], ["O", 0.6746, 0.1629, 0.6692], ["O", 0.6329, 0.2063, 0.1703], ["O", 0.7623, 0.7079, 0.9583], ["O", 0.2148, 0.1917, 0.485], ["O", 0.9457, 0.5452, 0.0794], ["O", 0.966, 0.0814, 0.472], ["O", 0.6279, 0.7167, 0.1737], ["O", 0.8742, 0.8689, 0.752], ["O", 0.909, 0.1922, 0.7412], ["Tm", 0.2609, 0.7841, 0.9147], ["Tm", 0.5848, 0.0755, 0.5227], ["O", 0.1636, 0.9934, 0.2693], ["O", 0.9045, 0.0108, 0.9522], ["O", 0.6649, 0.9187, 0.6207], ["O", 0.1447, 0.7643, 0.3358], ["Tm", 0.0365, 0.4999, 0.6581], ["O", 0.4519, 0.4226, 0.6637], ["Tm", 0.0779, 0.5561, 0.9397], ["Tm", 0.3812, 0.3182, 0.4935], ["Tm", 0.331, 0.0486, 0.976], ["Tm", 0.5862, 0.8154, 0.0155], ["O", 0.1471, 0.6529, 0.6055], ["O", 0.1751, 0.1744, 0.7609], ["O", 0.7028, 0.4568, 0.9606], ["O", 0.0718, 0.738, 0.854], ["Tm", 0.8863, 0.1715, 0.334], ["O", 0.868, 0.0371, 0.2124], ["O", 0.9892, 0.3424, 0.548], ["Tm", 0.7672, 0.7658, 0.5664], ["Tm", 0.7566, 0.576, 0.1139], ["O", 0.1873, 0.4729, 0.7954]]}, "structure_after_r2scan": {"lattice_angstrom": [[11.122, -0.149, 0.254], [-0.149, 11.123, 0.025], [0.254, 0.025, 11.564]], "sites_fractional": [["Tm", 0.1165, 0.3533, 0.3954], ["Tm", 0.9248, 0.8254, 0.9434], ["O", 0.4396, 0.1787, 0.6185], ["Tm", 0.0283, 0.7959, 0.6683], ["Tm", 0.7533, 0.0182, 0.763], ["O", 0.7247, 0.1908, 0.4413], ["Tm", 0.3033, 0.0406, 0.6658], ["Tm", 0.0118, 0.6677, 0.218], ["O", 0.9313, 0.4828, 0.8275], ["O", 0.2224, 0.4491, 0.5231], ["Tm", 0.4816, 0.8207, 0.4379], ["O", 0.3554, 0.6419, 0.2682], ["Tm", 0.0802, 0.9294, 0.4282], ["Tm", 0.274, 0.8289, 0.194], ["O", 0.6367, 0.9387, 0.3708], ["O", 0.7014, 0.4063, 0.7209], ["O", 0.3839, 0.6928, 0.7992], ["Tm", 0.3149, 0.5675, 0.6793], ["O", 0.5051, 0.4417, 0.4136], ["O", 0.1739, 0.1645, 0.9985], ["Tm", 0.6509, 0.3298, 0.3291], ["Tm", 0.9887, 0.3571, 0.1422], ["Tm", 0.7647, 0.8475, 0.2415], ["O", 0.6091, 0.4575, 0.1875], ["O", 0.4428, 0.93, 0.58], ["O", 0.1484, 0.4144, 0.04], ["O", 0.7265, 0.4314, 0.4803], ["O", 0.9177, 0.2539, 0.002], ["Tm", 0.2655, 0.3296, 0.9161], ["O", 0.4035, 0.849, 0.0391], ["Tm", 0.2305, 0.6224, 0.4268], ["O", 0.4723, 0.1718, 0.3778], ["Tm", 0.2785, 0.157, 0.2855], ["O", 0.142, 0.9549, 0.5995], ["Tm", 0.536, 0.5932, 0.2959], ["Tm", 0.0594, 0.1627, 0.6054], ["Tm", 0.0496, 0.0171, 0.1276], ["Tm", 0.8097, 0.3272, 0.8667], ["O", 0.616, 0.9147, 0.8553], ["Tm", 0.7681, 0.1144, 0.0656], ["O", 0.4219, 0.2193, 0.893], ["O", 0.636, 0.6739, 0.6883], ["Tm", 0.5891, 0.5273, 0.5621], ["Tm", 0.0298, 0.142, 0.8828], ["Tm", 0.5357, 0.273, 0.7482], ["Tm", 0.5566, 0.3268, 0.0444], ["O", 0.2894, 0.35, 0.2967], ["O", 0.6622, 0.9536, 0.113], ["O", 0.0659, 0.2218, 0.2567], ["O", 0.3904, 0.4186, 0.0296], ["O", 0.9569, 0.833, 0.1301], ["O", 0.3978, 0.9095, 0.3055], ["O", 0.192, 0.6625, 0.0724], ["O", 0.6279, 0.6872, 0.4397], ["O", 0.8399, 0.3309, 0.259], ["O", 0.889, 0.6423, 0.662], ["O", 0.184, 0.9235, 0.0295], ["Tm", 0.7929, 0.2989, 0.5825], ["Tm", 0.2735, 0.4949, 0.1602], ["O", 0.6748, 0.1974, 0.9229], ["O", 0.3933, 0.113, 0.1398], ["Tm", 0.5106, 0.8304, 0.7285], ["O", 0.3922, 0.6615, 0.5221], ["O", 0.9409, 0.8214, 0.5013], ["O", 0.3437, 0.9413, 0.8143], ["O", 0.1053, 0.5095, 0.2895], ["Tm", 0.7575, 0.5865, 0.8008], ["Tm", 0.5341, 0.0456, 0.2416], ["O", 0.8291, 0.6681, 0.2622], ["O", 0.6712, 0.1625, 0.669], ["O", 0.6364, 0.2062, 0.1726], ["O", 0.7641, 0.7077, 0.9545], ["O", 0.2119, 0.1924, 0.4763], ["O", 0.9432, 0.5409, 0.0835], ["O", 0.9682, 0.0795, 0.4731], ["O", 0.6254, 0.7152, 0.1677], ["O", 0.8997, 0.8963, 0.7692], ["O", 0.9067, 0.1915, 0.7464], ["Tm", 0.2634, 0.7835, 0.9204], ["Tm", 0.588, 0.0729, 0.5245], ["O", 0.1664, 0.9923, 0.2638], ["O", 0.9172, 0.0149, 0.9727], ["O", 0.6795, 0.9197, 0.6203], ["O", 0.1398, 0.7613, 0.335], ["Tm", 0.0344, 0.499, 0.6622], ["O", 0.445, 0.4223, 0.6588], ["Tm", 0.0733, 0.5549, 0.9399], ["Tm", 0.3756, 0.3159, 0.4949], ["Tm", 0.3367, 0.052, 0.9776], ["Tm", 0.5884, 0.8167, 0.0141], ["O", 0.1471, 0.652, 0.6091], ["O", 0.1748, 0.1646, 0.7521], ["O", 0.6946, 0.4536, 0.959], ["O", 0.0768, 0.7368, 0.857], ["Tm", 0.8848, 0.1617, 0.3378], ["O", 0.8648, 0.0331, 0.2144], ["O", 0.9879, 0.3412, 0.5533], ["Tm", 0.7666, 0.7624, 0.5549], ["Tm", 0.7519, 0.5743, 0.1054], ["O", 0.182, 0.4689, 0.7958]]}, "run_times": ["r²SCAN and HSE06 on the channel's crystal in our DFT code (4 atoms): 11 s on 16 vCPUs (Intel Xeon).", "melt, quench and vibrations of the glass with PET-MAD, 6 runs (100 atoms): 1,040 to 2,305 s each on 4 vCPUs (AMD EPYC, Intel Xeon).", "r²SCAN relaxation of the glass in our DFT code, 6 runs (100 atoms): 101 to 878 s each on 16 vCPUs (AMD EPYC, Intel Xeon).", "levels of the glass in our DFT code, once with HSE06 and twice with dielectric-dependent PBE0, 6 runs (100 atoms): 205 to 472 s each on 16 vCPUs (AMD EPYC, Intel Xeon).", "melt and quench of the insulator on the channel with PET-MAD, 10 runs (282 atoms): 677 to 1,463 s each on 16 vCPUs (AMD EPYC, Intel Xeon).", "r²SCAN relaxation of the stack in our DFT code, 10 runs (372 atoms): 335 to 984 s each on 16 vCPUs (AMD EPYC, Intel Xeon)."]}